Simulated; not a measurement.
{"material": "amorphous SiO₂/largely crystalline HfO₂ with an oxide layer of 50% Rb and 50% Zr", "family": "dipole layers between amorphous silica and largely crystalline hafnia", "design": {"dopant": "Rb", "codopant": "Zr", "share": 50}, "added_cations_1e14_per_cm2": {"Rb": 3.63, "Zr": 3.63}, "method": "Learned potentials made this structure. NEP89 quenched the two films, and PET-MAD relaxed them, and then, with every mass set to 25 u, melted the middle of the stack at 5000 K, held it at 3200 K for 4.5 ps, cooled it to 1400 K in 9 ps and then to 100 K, and relaxed it. r²SCAN at 500 eV (PAW, Γ point, dipole correction) then relaxed it for up to 12 steps, towards 0.12 eV/Å. Atoms tagged 0 stayed where the potentials put them, and those tagged 2 moved as one body. The undoped stacks' and crystalline oxides' values were calculated beforehand in the DFT code, with the same PAW files. A threshold shift is the vacuum step of a blank, which is the same stack with a layer of HfO₂, less this stack's.", "check_against_measurements": "This method missed its check: for six elements, differences between mean shifts were 0.32 V off, where 0.25 was allowed and predicting no change gives 0.44. That supports a large change's direction, and not its size. The other quantities are unchecked. No measured shift was compared for Rb. No measured shift was compared for Zr.", "limits": "There is no silicon channel, gate metal or fixed charge, and the layer was put at the interface by hand. The potentials have no explicit long-range electrostatics. PET-MAD's energies favour large dipoles more than r²SCAN's do, so it probably exaggerates differences between layers. The slab's free faces can set its gap. The melt's height is fixed by an assumed volume for each oxide, which the added thickness mostly repeats.", "note": "This is one small glass. Its step scatters from glass to glass by 0.6 to 1.2 V, depending on the layer, so only the mean of many is a prediction. A state's shares are as the DFT code divides it among the atoms, and another division would give other shares.", "zero_of_the_shifts": "The blank only adds HfO₂ to HfO₂, which should shift nothing, yet its vacuum step lies 0.26 ± 0.05 V from that of the stack with no layer, for an unknown cause. So the zero of these shifts is unsure by about that much, and those from the blank were mostly more negative than the measured ones.", "threshold_shift_of_all_cells_V": {"mean": -1.13, "standard_error": 0.084, "cells": 127, "mean_from_the_stack_with_no_layer": -0.869}, "r2SCAN": {"vacuum_step_hafnia_less_silica_eV": -0.842, "slab_gap_eV": 3.829, "highest_filled_state_shares": {"O": 0.94, "Si": 0.0, "Hf": 0.04, "Rb": 0.01, "Zr": 0.01}, "lowest_empty_state_shares": {"O": 0.55, "Si": 0.08, "Hf": 0.03, "Rb": 0.06, "Zr": 0.28}, "threshold_shift_V": -0.835, "largest_force_left_eV_per_angstrom": 0.111, "dopants": {"Rb": {"effective_coordination_number": 6.25, "oxygen_bond_angstrom": 2.936, "share_of_its_oxygens_on_Si": 0.45, "share_of_its_oxygens_on_Hf": 0.59}, "Zr": {"effective_coordination_number": 4.47, "oxygen_bond_angstrom": 2.017, "share_of_its_oxygens_on_Si": 0.38, "share_of_its_oxygens_on_Hf": 0.44}}, "Si_O_Si_bridges": 44, "oxygens_on_one_Si": 8, "O_O_bonds": 0}, "structure_from_the_learned_potentials": {"cell_angstrom": [10.5, 10.5, 29.0], "elements": "O O O O Si O O Si Si Si O O Si O O O O Si Si O O O O O Si Si O Si O O O O O Si Si Si O Si Si Si Si O O O O O O Si O O O O O O O O O O Si Si Si O O Si O O Si O O O Si O O O Hf O O Hf O O O Hf O O Hf O Hf Hf O O O O Hf Hf Hf O O O Hf Hf O O O O O O O Hf Hf Hf Hf O O Hf Hf O O O O Hf O O Hf Hf O Hf O Hf O O O Hf O O O O O O Hf O O O O O Rb O O O Rb O O O O Rb Zr O Rb Zr Zr Zr O O", "tags": "010010111110011101101110100110101000000001110010011010100001000001101110212112121222212221121112211222222211111112221111121121121212121222221211111111111111111111", "positions_angstrom": [[6.782, 2.084, 7.264], [8.671, 8.425, 10.508], [2.41, 1.189, 8.062], [6.141, 0.869, 5.025], [0.836, 4.935, 15.697], [6.708, 7.78, 6.293], [5.247, 7.648, 11.921], [10.37, 0.807, 11.254], [0.156, 5.294, 9.557], [5.826, 9.016, 12.635], [2.58, 3.596, 11.931], [4.824, 8.987, 5.145], [7.979, 6.825, 6.711], [5.972, 10.472, 16.63], [4.503, 6.238, 9.612], [0.198, 4.626, 12.511], [10.348, 5.186, 7.946], [2.437, 0.307, 9.443], [8.314, 7.092, 9.627], [9.706, 1.882, 7.667], [0.589, 3.779, 10.058], [7.422, 8.866, 12.908], [1.074, 6.292, 10.465], [5.014, 4.557, 7.461], [5.17, 1.026, 10.841], [10.426, 5.354, 6.331], [1.465, 5.712, 5.879], [0.911, 3.52, 11.643], [2.282, 9.275, 8.985], [2.702, 5.34, 8.157], [9.16, 5.787, 10.031], [10.083, 3.88, 5.774], [1.277, 0.496, 10.541], [9.359, 0.531, 8.501], [7.016, 2.098, 5.651], [4.957, 0.007, 5.753], [5.346, 5.989, 5.203], [6.513, 0.741, 8.121], [1.21, 9.049, 7.785], [5.143, 7.518, 5.813], [9.977, 2.309, 6.12], [5.758, 10.32, 11.702], [0.186, 2.133, 12.106], [0.782, 3.338, 15.269], [9.336, 6.486, 5.836], [7.905, 10.429, 8.14], [3.754, 0.551, 10.292], [2.366, 6.455, 7.03], [0.948, 1.643, 5.785], [4.877, 9.309, 13.917], [6.136, 1.267, 9.594], [7.331, 5.355, 6.9], [9.638, 7.643, 12.862], [8.602, 1.874, 5.311], [4.053, 3.624, 9.742], [1.222, 7.476, 7.575], [6.362, 3.542, 5.251], [3.753, 7.246, 6.676], [2.174, 0.802, 6.465], [5.439, 6.393, 10.907], [5.979, 4.816, 6.181], [10.334, 9.829, 8.06], [5.356, 10.391, 7.35], [4.13, 4.898, 8.778], [1.809, 9.721, 6.437], [4.987, 5.024, 11.783], [4.105, 3.672, 11.361], [3.577, 0.885, 5.645], [9.32, 0.978, 10.044], [6.866, 6.608, 10.201], [8.844, 8.792, 12.084], [8.545, 7.534, 8.031], [7.699, 5.63, 22.149], [0.407, 9.839, 18.739], [2.447, 6.75, 22.446], [2.365, 1.735, 20.332], [2.548, 6.954, 20.281], [9.449, 1.498, 22.447], [9.644, 0.722, 16.35], [7.697, 8.157, 21.957], [9.474, 1.743, 20.256], [4.197, 4.166, 23.546], [4.189, 2.909, 21.963], [5.948, 8.122, 23.908], [2.447, 1.501, 22.447], [9.426, 7.288, 20.224], [5.949, 6.748, 22.44], [4.197, 9.415, 23.544], [2.45, 5.316, 23.975], [2.493, 9.465, 20.064], [4.148, 9.758, 18.278], [0.694, 8.156, 21.959], [7.517, 8.217, 19.84], [2.469, 0.513, 18.668], [4.339, 3.271, 19.847], [5.951, 5.314, 23.969], [0.696, 2.907, 21.964], [5.908, 9.542, 20.008], [6.013, 0.522, 18.591], [5.949, 1.498, 22.445], [9.448, 2.871, 23.917], [2.445, 8.123, 23.915], [5.948, 0.062, 23.972], [2.449, 0.064, 23.973], [4.197, 0.384, 22.153], [7.697, 2.906, 21.961], [6.005, 4.262, 20.214], [9.338, 5.835, 18.378], [7.638, 3.26, 19.802], [0.716, 3.047, 19.9], [4.232, 8.346, 19.848], [7.787, 7.118, 18.149], [0.733, 1.968, 18.207], [0.698, 9.412, 23.544], [7.698, 9.411, 23.542], [9.449, 0.061, 23.974], [4.402, 4.643, 18.272], [2.927, 8.502, 15.581], [5.904, 7.044, 20.284], [9.417, 0.723, 18.365], [7.664, 4.614, 18.202], [7.698, 0.382, 22.155], [2.69, 5.788, 18.412], [6.025, 5.766, 17.532], [9.447, 8.12, 23.912], [0.851, 8.207, 19.844], [5.93, 7.436, 16.229], [7.7, 4.164, 23.542], [7.625, 1.891, 18.261], [9.447, 5.314, 23.971], [4.252, 1.771, 18.486], [0.698, 4.163, 23.548], [6.022, 1.775, 20.32], [5.947, 2.874, 23.913], [2.43, 0.686, 16.649], [0.698, 0.38, 22.154], [0.7, 5.628, 22.155], [2.447, 2.873, 23.919], [9.45, 6.747, 22.442], [4.189, 8.158, 21.959], [9.652, 4.352, 19.744], [4.197, 5.632, 22.154], [8.014, 9.842, 18.717], [0.775, 6.775, 18.411], [8.109, 3.21, 15.643], [1.493, 0.363, 14.052], [2.337, 4.252, 19.711], [2.227, 7.92, 12.702], [4.052, 6.006, 14.403], [1.076, 5.99, 14.501], [9.968, 5.253, 16.557], [4.134, 7.226, 18.088], [2.152, 5.039, 16.661], [4.203, 2.788, 15.935], [0.744, 6.548, 12.526], [4.955, 2.345, 11.786], [8.449, 8.592, 15.698], [0.891, 1.375, 15.674], [4.726, 8.9, 16.459], [2.737, 9.343, 13.883], [9.703, 10.17, 12.206], [5.968, 4.768, 15.964]]}, "structure_after_r2SCAN": {"cell_angstrom": [10.5, 10.5, 29.0], "elements": "O O O O Si O O Si Si Si O O Si O O O O Si Si O O O O O Si Si O Si O O O O O Si Si Si O Si Si Si Si O O O O O O Si O O O O O O O O O O Si Si Si O O Si O O Si O O O Si O O O Hf O O Hf O O O Hf O O Hf O Hf Hf O O O O Hf Hf Hf O O O Hf Hf O O O O O O O Hf Hf Hf Hf O O Hf Hf O O O O Hf O O Hf Hf O Hf O Hf O O O Hf O O O O O O Hf O O O O O Rb O O O Rb O O O O Rb Zr O Rb Zr Zr Zr O O", "tags": "010010111110011101101110100110101000000001110010011010100001000001101110212112121222212221121112211222222211111112221111121121121212121222221211111111111111111111", "positions_angstrom": [[6.782, 2.084, 7.264], [8.833, 8.384, 10.488], [2.41, 1.189, 8.062], [6.141, 0.869, 5.025], [1.747, 4.914, 15.523], [6.708, 7.78, 6.293], [5.477, 7.596, 11.922], [10.456, 0.858, 11.242], [0.228, 5.273, 9.552], [6.11, 8.967, 12.588], [2.639, 3.611, 11.908], [4.824, 8.987, 5.145], [7.979, 6.825, 6.711], [6.853, 10.397, 16.436], [4.533, 6.229, 9.619], [0.306, 4.703, 12.549], [10.348, 5.186, 7.946], [2.49, 0.307, 9.439], [8.404, 7.071, 9.618], [9.706, 1.882, 7.667], [0.621, 3.769, 10.089], [7.695, 8.808, 12.843], [1.228, 6.255, 10.396], [5.014, 4.557, 7.461], [5.228, 0.961, 10.838], [10.426, 5.354, 6.331], [1.465, 5.712, 5.879], [0.963, 3.556, 11.684], [2.255, 9.277, 9.004], [2.702, 5.34, 8.157], [9.261, 5.791, 10.053], [10.083, 3.88, 5.774], [1.368, 0.652, 10.517], [9.359, 0.531, 8.501], [7.016, 2.098, 5.651], [4.957, 0.007, 5.753], [5.346, 5.989, 5.203], [6.513, 0.741, 8.121], [1.21, 9.049, 7.785], [5.143, 7.518, 5.813], [9.977, 2.309, 6.12], [5.898, 10.27, 11.671], [0.214, 2.172, 12.14], [1.711, 3.33, 15.079], [9.336, 6.486, 5.836], [7.905, 10.429, 8.14], [3.85, 0.437, 10.246], [2.366, 6.455, 7.03], [0.948, 1.643, 5.785], [5.299, 9.255, 13.958], [6.176, 1.281, 9.593], [7.331, 5.355, 6.9], [10.015, 7.652, 12.81], [8.602, 1.874, 5.311], [4.067, 3.606, 9.717], [1.222, 7.476, 7.575], [6.362, 3.542, 5.251], [3.753, 7.246, 6.676], [2.174, 0.802, 6.465], [5.542, 6.356, 10.868], [5.979, 4.816, 6.181], [10.334, 9.829, 8.06], [5.356, 10.391, 7.35], [4.13, 4.898, 8.778], [1.809, 9.721, 6.437], [5.102, 4.964, 11.722], [4.156, 3.637, 11.334], [3.577, 0.885, 5.645], [9.368, 0.974, 10.05], [6.941, 6.565, 10.111], [9.125, 8.738, 12.047], [8.545, 7.534, 8.031], [8.689, 5.622, 21.959], [1.373, 9.83, 18.575], [3.437, 6.741, 22.256], [3.349, 1.715, 20.134], [3.523, 6.926, 20.09], [10.439, 1.489, 22.257], [10.519, 0.762, 16.234], [8.687, 8.148, 21.767], [10.47, 1.726, 20.074], [5.187, 4.157, 23.356], [5.179, 2.9, 21.772], [6.938, 8.113, 23.718], [3.437, 1.492, 22.257], [10.394, 7.256, 20.03], [6.939, 6.739, 22.25], [5.187, 9.406, 23.354], [3.44, 5.307, 23.785], [3.456, 9.439, 19.895], [5.092, 9.727, 18.127], [1.684, 8.147, 21.769], [8.483, 8.183, 19.65], [3.433, 0.464, 18.485], [5.301, 3.238, 19.646], [6.941, 5.305, 23.779], [1.686, 2.898, 21.774], [6.882, 9.508, 19.803], [6.97, 0.483, 18.388], [6.938, 1.49, 22.255], [10.438, 2.862, 23.727], [3.435, 8.114, 23.725], [6.938, 0.054, 23.782], [3.439, 0.056, 23.783], [5.187, 0.375, 21.963], [8.687, 2.897, 21.771], [6.96, 4.228, 20.037], [10.288, 5.82, 18.205], [8.592, 3.247, 19.614], [1.698, 3.023, 19.709], [5.202, 8.312, 19.672], [8.737, 7.112, 17.934], [1.73, 1.939, 17.986], [1.687, 9.403, 23.354], [8.688, 9.402, 23.352], [10.438, 0.052, 23.784], [5.365, 4.618, 18.07], [3.583, 8.284, 15.688], [6.885, 7.018, 20.1], [10.353, 0.708, 18.229], [8.612, 4.611, 18.036], [8.688, 0.373, 21.965], [3.648, 5.767, 18.218], [6.978, 5.741, 17.316], [10.437, 8.111, 23.722], [1.822, 8.182, 19.654], [6.763, 7.428, 16.015], [8.689, 4.156, 23.352], [8.573, 1.866, 18.085], [10.437, 5.305, 23.781], [5.219, 1.74, 18.277], [1.688, 4.154, 23.358], [6.984, 1.746, 20.123], [6.937, 2.865, 23.723], [3.406, 0.556, 16.426], [1.688, 0.371, 21.964], [1.69, 5.62, 21.965], [3.436, 2.864, 23.729], [10.44, 6.739, 22.252], [5.179, 8.15, 21.769], [10.637, 4.32, 19.537], [5.187, 5.624, 21.964], [8.99, 9.81, 18.539], [1.738, 6.746, 18.235], [9.129, 3.309, 15.165], [2.038, 0.278, 14.042], [3.3, 4.231, 19.507], [2.592, 7.976, 12.639], [4.854, 5.924, 14.378], [1.883, 5.92, 14.269], [10.897, 5.218, 16.396], [5.096, 7.195, 17.922], [3.083, 5.052, 16.448], [5.342, 2.565, 15.677], [1.148, 6.57, 12.448], [4.971, 2.287, 11.768], [9.181, 8.784, 15.576], [1.782, 1.413, 15.659], [5.511, 8.848, 16.282], [3.168, 9.177, 14.042], [9.898, 10.161, 12.176], [6.93, 4.734, 15.758]]}, "run_times": ["melt and quench of 2 cells with the learned potential PET-MAD, 64 runs (162 atoms): 2,123 to 4,220 s each on 4 vCPUs (AMD EPYC, Intel Xeon).", "r²SCAN relaxation, 127 runs (162 atoms): 100 to 1,238 s each on 16 vCPUs (AMD EPYC, Intel Xeon).", "HSE06 single point, 4 runs (162 atoms): 411 to 592 s each on 16 vCPUs (AMD EPYC)."]}